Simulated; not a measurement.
{"material": "amorphous Hf₅₂Si₃₂La₁₆ oxynitride with 20% N", "nominal_atomic_percent": {"Hf": 18.94, "La": 5.83, "N": 12.72, "O": 50.86, "Si": 11.66}, "how_its_cells_were_made": "The learned potential PET-MAD-S 1.6 cooled 6 melts of about 97 atoms (starting temperature 4100 to 4500 K) at 91 to 99 K/ps, with its pressure corrected to DFT's, to 45% of their starting temperature, and then to 300 K in a few ps. VASP, in r²SCAN+rVV10 without spin, then relaxed each glass's atoms and volume at 0 K. Springs kept the hot anions from pairing. So fast a quench leaves more disorder than a real glass has, and the composition may really crystallise or unmix.", "cells": 6, "density": {"method": "The volume that VASP's r²SCAN+rVV10 gave after the learned potential's quench.", "known_error": "It was 4% from the measured density (root mean square) in 45 oxide glasses and dense films.", "g_per_cm3": 6.85}, "thermal_conductivity": {"method": "Calculated by the harmonic theory of Allen and Feldman, in r²SCAN+rVV10 without spin, by our plane-wave PAW DFT code. That relaxed each cell's atoms again at its volume, to 0.003 eV/Å, and found its force constants by perturbation theory, at 500 eV and Γ. They were interpolated to 4×4×4 wavevectors, with the long-ranged forces of the Born charges. A mode's diffusivity sums its couplings to the others by the heat flux, and we gave that sum's delta function a Gaussian's standard deviation of 1.2 to 1.3 meV, which is four spacings of the lower half of the modes. The modes have Bose–Einstein statistics, and the structure is frozen at every temperature. Anharmonicity, the long free paths of sound waves, any electrons' heat and a film's interfaces are left out.", "known_error": "It usually reads low, and it failed its check on films. For about 55 bulk oxide glasses at room temperature, it gave a median 0.8 of the measured value, and 0.65 to 1.1 for eight in ten. About a quarter of those were measured as diffusivities, which we multiplied by our own heat capacities. For 19 oxide and nitride films the median was 0.8 too, but that range was 0.5 to 1.6, and it predicted the changes between one laboratory's films no better than assuming none. In–Zn and In–Ga–Zn oxides read 0.45 to 0.75, and no oxide of Hf or Zr could be checked. Other temperatures are nearly unchecked, and the cold values can be much lower still, as Si₃N₄'s was at 100 K.", "numerical_tests": "In tests on three to fourteen oxide cells each, other k-points, a higher cutoff or HSE06 moved the value at 300 K by under 2%. Twice the atoms moved Al₂O₃'s by 2%, and SiO₂'s by −1 ± 8%. VASP's force constants, with our own sum, agreed within 3% in two cells.", "at_300_k_w_per_m_k": 0.664, "its_standard_error_over_the_cells": 0.02, "by_cell_at_300_k_w_per_m_k": {"1": 0.626, "2": 0.751, "3": 0.663, "4": 0.66, "5": 0.637, "6": 0.65}, "thermal_diffusivity_at_300_k_mm2_per_s": 0.301, "by_temperature_w_per_m_k": {"100 K": 0.348, "150 K": 0.465, "200 K": 0.552, "250 K": 0.617, "300 K": 0.664, "400 K": 0.727, "500 K": 0.764, "600 K": 0.786}}, "minimum_thermal_conductivity": {"method": "Cahill and Pohl's formula, for comparison, with the speeds of sound from Voigt's averages of VASP's r²SCAN+rVV10 elastic constants. For those a learned potential proposed how the ions follow a strain.", "known_error": "For about 75 oxides and nitrides, the value at 300 K was a median 1.0 times the measured one, and 0.7 to 1.6 for eight in ten. Such cells' Young's moduli average about a fifth under the measured ones, so the speeds are probably a tenth low.", "longitudinal_and_transverse_speeds_km_per_s": [4.85, 2.52], "at_300_k_w_per_m_k": 0.88, "at_high_temperature_w_per_m_k": 0.98}, "thermodynamics": {"method": "Our harmonic sums over the same r²SCAN+rVV10 modes of our DFT code, at constant volume.", "known_error": "They weren't checked against measurements. They leave out anharmonicity, expansion, the glass transition and the configurational entropy.", "heat_capacity_j_per_g_k": {"100 K": 0.137, "150 K": 0.2, "200 K": 0.251, "250 K": 0.291, "300 K": 0.322, "400 K": 0.364, "500 K": 0.39, "600 K": 0.406}, "vibrational_entropy_at_300_k_j_per_k_and_mole_of_atoms": 19.1, "zero_point_energy_mev_per_atom": 77.6}, "vibrations": {"method": "Our sums over the same harmonic r²SCAN+rVV10 modes and Allen–Feldman diffusivities of our DFT code, with the cells pooled. A participation ratio is 1 where all atoms share a mode's energy equally.", "known_error": "They weren't checked against measurements. In four cells of various glasses, VASP's wavenumbers agreed within about 5 cm⁻¹ (root mean square). So small a cell describes the lowest band poorly, and overstates a localised mode's participation ratio.", "columns": ["per cent of the modes", "their mean diffusivity in mm²/s", "per cent of the conductivity at 300 K", "their mean participation ratio at Γ", "per cent of the infrared intensity at Γ, by the Born charges of every cell"], "by_wavenumber_per_cm": {"0 to 100": [10.2, 0.522, 24.8, 0.21, 1.0], "100 to 200": [17.7, 0.332, 26.4, 0.29, 5.3], "200 to 300": [13.7, 0.245, 13.9, 0.35, 11.5], "300 to 400": [12.3, 0.26, 11.9, 0.32, 12.8], "400 to 500": [12.0, 0.253, 9.8, 0.32, 13.9], "500 to 600": [10.2, 0.243, 6.7, 0.28, 14.6], "600 to 700": [6.3, 0.251, 3.5, 0.21, 7.0], "700 to 800": [4.4, 0.125, 1.0, 0.13, 5.8], "800 to 900": [4.8, 0.126, 0.8, 0.11, 9.6], "900 to 1000": [5.1, 0.148, 0.8, 0.11, 11.4], "1000 to 1100": [2.9, 0.172, 0.4, 0.08, 6.4], "1100 to 1200": [0.3, 0.068, 0.0, 0.02, 0.6], "1200 to 1300": [0.1, 0.045, 0.0, 0.02, 0.2]}}, "dielectric_response": {"method": "Perturbation theory in r²SCAN+rVV10 by our DFT code, on a shifted 2×2×2 mesh, with the ions' part from the harmonic modes at Γ. One soft mode can dominate that part in a cell, so these are medians over every cell.", "known_error": "These weren't themselves checked against measurements. In 356 oxide cells both constants were a median 2% above those of a method in VASP, whose static constant erred by about 25% against measured oxides. That one was 1.6 to 1.8 times too high for five of nine films with much La or Zr, and only 0.4 to 0.6 of the four highest measured constants, those of Nb₂O₅, SrTa₂O₆, LaLuO₃ and a bismuth borate.", "electronic_dielectric_constant": 4.05, "static_dielectric_constant": 16.3, "mean_born_charges_e": {"Hf": 4.65, "La": 4.22, "N": -2.75, "O": -2.3, "Si": 3.38}}, "run_times": ["r²SCAN+rVV10 relaxation, perturbation theory with a field and Allen–Feldman sums in our DFT code, 6 runs (96 to 99 atoms): 648 to 762 s each on 16 vCPUs (AMD EPYC)."]}